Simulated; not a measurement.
{"title": "The residual resistivity of Al3Sc (L12) with Rh on sites of Al, 2.9 for each 100 of all its sites, which is 4% of its Al sites", "composition, at.%": {"Sc": 25.0, "Al": 72.1, "Rh": 2.9}, "the perfect crystal": "Al3Sc (L12), Pm-3m (221)", "series": ["The residual resistivity of Al3Sc (L12) with Rh on sites of Al", "The residual resistivity of Al3Sc (L12) with defects, about 3 for each 100 of all the crystal's sites", "The residual resistivity of aluminides with Rh on sites of Al, about 3 for each 100 of all the crystal's sites"], "method": "The Kubo–Greenwood formula, summed by our own script on the levels and velocities of plane-wave PAW DFT in VASP 6.6.1, in r²SCAN, PBEsol and LDA, all on structures that PBEsol relaxed at 400 eV on 2×2×2 k-points. Each method has one self-consistent run on each cell, on 8 other inequivalent k-points, at 400 eV, with a Gaussian smearing of 0.1 eV and the PBE PAW datasets Al, Sc_sv and Rh. The runs have no spin, and no moments were tried. A periodic cell conducts perfectly by itself, so each one's conductivity, as a mean over directions, was summed with an added scattering rate η of 0.1 to 0.5 eV (a Lorentzian's half width), and fitted to 1/(ρ + aη) + cη. The result is the cells' mean ρ, and the extrapolation is our own. The atoms are at rest, so it leaves out phonons, as well as grain boundaries, surfaces, spin–orbit coupling and localisation beyond the cell.", "structures found by": "Three supercells of different shapes each had 52 Sc and 156 Al sites. In each, 6 random Al atoms were replaced by Rh. Each cell was shaken and relaxed on the learned potential PET-MAD, and PBEsol then relaxed its atoms and its cell. The disorder is frozen in, and wasn't annealed. We didn't calculate whether the crystal would hold so much, or would hold it in this form, so a real film may instead have other defects, clusters or a second phase.", "our tests": "We compared about 680 of our results with about 3 defects for each 100 sites, in PBEsol, with the dilute limit by another method and program, which they needn't match exactly. In hosts with ample carriers, about 530 defects with no spin gave a median of 0.99 times that limit, with four fifths between 0.78 and 1.22 times, and all between 0.3 and 2.5. Another 70 weak scatterers, whose limit is under 5 µΩ·cm, gave 0.8 to 2.3 times, and 34 that were run with spin 0.2 to 1.9. In semimetals and other hosts with few carriers, 46 gave 0.1 to 3.3 times. That leaves out the cases that we call unresolved and ten whose guests lay in another place, and no larger amount was compared. The functionals share these errors, so their spread is no bound on them.", "lab check": "This method narrowly passed its lab check on crystals. r²SCAN (or PBEsol, for three with moments) was off by a factor of 1.32 on average, where our limit for passing is 1.35, against the measured residual resistivities of 21 crystals with 2 to 26% of vacancies or solutes. It gave 0.6 to 1.3 times the measured value, but 3.5 times for one nitride whose perfect crystal is unstable. It put in the right order all ten pairs that differ only in amount, and whose measured values differ by over 20%. None had interstitials or exchanged atoms, and none was of NiAl, TiN, Ru, Mo, Rh or Ir.", "results": {"r²SCAN": {"the residual resistivity, in µΩ·cm": 47.2, "the same from each cell alone, µΩ·cm": [39.8, 51.5, 50.2], "the same from η of 0.2 to 0.6 eV, µΩ·cm": 51.9, "the same for the perfect crystal, which should give zero, µΩ·cm": 0.2, "states at the Fermi level, per eV and atom": 0.33, "the perfect crystal's states there": 0.29}, "PBEsol": {"the residual resistivity, in µΩ·cm": 46.9, "the same from each cell alone, µΩ·cm": [39.5, 50.4, 50.8], "the same from η of 0.2 to 0.6 eV, µΩ·cm": 52.0, "the same for the perfect crystal, which should give zero, µΩ·cm": 0.3, "states at the Fermi level, per eV and atom": 0.36, "the perfect crystal's states there": 0.31}, "LDA": {"the residual resistivity, in µΩ·cm": 47.0, "the same from each cell alone, µΩ·cm": [39.6, 50.3, 51.2], "the same from η of 0.2 to 0.6 eV, µΩ·cm": 52.1, "the same for the perfect crystal, which should give zero, µΩ·cm": 0.3, "states at the Fermi level, per eV and atom": 0.36, "the perfect crystal's states there": 0.31}}, "the methods' range, as % of their mean": 1, "the resistivity over the number of defects for each 100 of all the sites, µΩ·cm": {"r²SCAN": 16, "PBEsol": 16, "LDA": 16}, "each element's rough share of the states at the Fermi level within the atoms' spheres, in r²SCAN, %": {"Sc": 64, "Al": 25, "Rh": 12}, "the relaxed cells, in PBEsol": {"density, g/cm³": 3.33, "the perfect crystal's density, g/cm³": 3.09, "swelling over the perfect crystal with as many sites, % by volume (unsure by 0.5 points or more)": -0.9, "the largest principal strain of any cell against the perfect crystal, at equal volumes, % (unsure by up to 2 points)": 0.4, "rms move of the atoms from their sites, Å": 0.06, "shortest and typical distance from an atom of the first element to the nearest of the second, Å": {"Rh–Rh": [3.0, 5.18], "Rh–Sc": [2.83, 2.9], "Rh–Al": [2.68, 2.73], "Sc–Sc": [3.98, 4.03], "Sc–Al": [2.78, 2.86], "Al–Al": [2.69, 2.86]}}, "the first cell": {"vectors, Å": [[0.002, 8.13, -12.179], [-0.002, 12.201, 8.123], [16.28, -0.001, -0.003]], "atoms, Å": [["Al", 0.0, 10.17, -10.15], ["Al", 2.03, 8.14, -10.15], ["Al", 2.03, 2.03, 0.0], ["Al", 16.27, 6.12, -2.03], ["Al", 2.03, 4.06, -2.03], ["Al", 2.03, 6.11, -4.05], ["Al", 16.27, 6.13, 2.02], ["Al", 2.03, 4.07, 2.02], ["Al", 2.02, 6.11, 0.0], ["Al", 0.01, 10.19, -6.09], ["Al", 2.03, 8.13, -6.08], ["Al", 2.04, 10.19, -8.12], ["Al", 0.03, 10.18, -1.93], ["Al", 2.02, 8.22, -1.96], ["Al", 2.02, 10.18, -4.06], ["Al", 16.26, 10.16, 2.0], ["Al", 2.02, 8.25, 1.95], ["Al", 16.2, 10.15, 6.02], ["Al", 2.03, 16.18, -6.02], ["Al", 2.03, 10.15, 4.09], ["Al", 0.06, 14.24, -6.02], ["Al", 2.04, 12.29, -6.02], ["Al", 2.04, 6.12, 4.03], ["Al", 1.95, 12.34, -2.07], ["Al", 16.27, 14.2, 2.04], ["Al", 2.03, 12.1, 1.97], ["Al", 1.95, 14.23, -0.04], ["Al", 16.26, 2.02, -2.03], ["Al", 2.02, 12.18, 6.1], ["Al", 2.03, 14.22, 4.06], ["Al", 0.02, 18.27, -2.02], ["Al", 1.92, 16.0, -2.12], ["Al", 2.01, 18.27, -4.05], ["Al", 16.28, 6.11, -6.08], ["Al", 2.02, 16.26, 2.03], ["Al", 2.03, 6.08, -8.13], ["Al", 4.07, 10.17, -10.15], ["Al", 6.1, 8.12, -10.15], ["Al", 6.1, 2.03, -0.01], ["Al", 4.05, 6.11, -2.03], ["Al", 6.11, 4.06, -2.04], ["Al", 6.1, 6.1, -4.07], ["Al", 4.06, 6.11, 2.02], ["Al", 6.1, 4.08, 2.02], ["Al", 6.1, 6.09, -0.01], ["Al", 4.06, 10.18, -6.08], ["Al", 6.1, 8.14, -6.09], ["Al", 6.1, 10.17, -8.12], ["Al", 3.92, 10.2, -1.94], ["Al", 6.1, 8.17, -2.03], ["Al", 6.11, 10.17, -4.04], ["Al", 3.99, 10.17, 1.95], ["Al", 6.1, 8.16, 2.02], ["Al", 6.09, 10.17, -0.01], ["Al", 4.06, 10.15, 6.09], ["Al", 6.09, 16.24, -6.08], ["Al", 6.1, 10.16, 4.04], ["Al", 3.98, 14.23, -6.01], ["Al", 6.1, 12.22, -6.09], ["Al", 6.09, 6.11, 4.06], ["Al", 4.0, 14.22, -2.11], ["Al", 6.09, 12.18, -2.03], ["Al", 6.1, 14.23, -4.06], ["Al", 4.04, 14.22, 2.02], ["Al", 6.09, 12.17, 2.02], ["Al", 6.08, 14.24, -0.01], ["Al", 4.06, 2.02, -2.03], ["Al", 6.1, 12.19, 6.09], ["Al", 6.1, 14.23, 4.06], ["Al", 4.04, 18.28, -2.03], ["Al", 6.09, 16.25, -2.03], ["Al", 6.11, 18.29, -4.06], ["Al", 4.06, 6.1, -6.09], ["Al", 6.1, 16.26, 2.03], ["Al", 6.1, 6.09, -8.12], ["Al", 8.14, 10.17, -10.15], ["Al", 10.18, 8.12, -10.15], ["Al", 10.18, 2.03, 0.0], ["Al", 8.16, 6.11, -2.03], ["Al", 10.19, 4.06, -2.04], ["Al", 10.18, 6.12, -4.05], ["Al", 8.15, 6.11, 2.02], ["Al", 10.18, 4.07, 2.02], ["Al", 10.18, 6.11, 0.0], ["Al", 8.14, 10.17, -6.09], ["Al", 10.18, 8.14, -6.09], ["Al", 10.18, 10.17, -8.12], ["Al", 8.22, 10.17, -1.94], ["Al", 10.2, 8.25, -1.95], ["Al", 10.19, 10.17, -4.06], ["Al", 8.21, 10.16, 1.94], ["Al", 10.19, 8.25, 1.95], ["Al", 8.14, 10.16, 6.09], ["Al", 10.19, 16.27, -6.09], ["Al", 10.18, 10.16, 4.07], ["Al", 8.15, 14.23, -6.09], ["Al", 10.18, 12.21, -6.09], ["Al", 10.18, 6.12, 4.05], ["Al", 8.16, 14.22, -2.03], ["Al", 10.19, 12.1, -1.94], ["Al", 10.19, 14.22, -4.05], ["Al", 8.14, 14.22, 2.03], ["Al", 10.18, 12.08, 1.95], ["Al", 10.18, 14.23, 0.01], ["Al", 8.15, 2.02, -2.03], ["Al", 10.19, 12.18, 6.09], ["Al", 10.18, 14.22, 4.05], ["Al", 8.14, 18.29, -2.03], ["Al", 10.18, 16.25, -2.02], ["Al", 10.2, 18.29, -4.06], ["Al", 8.14, 6.1, -6.09], ["Al", 10.18, 4.07, -6.09], ["Al", 10.18, 6.09, -8.12], ["Al", 12.22, 10.16, -10.15], ["Al", 14.26, 8.13, -10.15], ["Al", 14.25, 2.01, -0.01], ["Al", 12.22, 6.13, -2.03], ["Al", 14.24, 4.07, -2.04], ["Al", 14.25, 6.12, -4.05], ["Al", 12.23, 6.13, 2.03], ["Al", 14.25, 4.07, 2.02], ["Al", 14.25, 6.11, -0.01], ["Al", 12.22, 10.18, -6.09], ["Al", 14.25, 8.14, -6.09], ["Al", 14.25, 10.17, -8.12], ["Al", 12.24, 10.19, -1.9], ["Al", 14.25, 8.27, -1.97], ["Al", 14.25, 10.19, -4.06], ["Al", 12.23, 10.17, 1.97], ["Al", 14.25, 8.38, 2.05], ["Al", 12.3, 10.15, 6.01], ["Al", 14.26, 16.31, -6.16], ["Al", 12.24, 14.24, -6.08], ["Al", 14.26, 12.24, -6.08], ["Al", 14.26, 6.12, 4.06], ["Al", 12.2, 14.2, -2.02], ["Al", 14.3, 12.16, -1.98], ["Al", 14.31, 14.21, -3.95], ["Al", 12.23, 14.21, 2.03], ["Al", 14.25, 11.97, 2.06], ["Al", 14.32, 14.22, -0.09], ["Al", 12.23, 2.02, -2.04], ["Al", 14.24, 12.11, 6.01], ["Al", 14.25, 14.21, 4.06], ["Al", 12.22, 18.28, -2.02], ["Al", 14.32, 16.17, -2.01], ["Al", 14.25, 18.27, -4.03], ["Al", 12.22, 6.1, -6.09], ["Al", 14.25, 16.26, 2.03], ["Al", 14.25, 6.09, -8.12], ["Sc", 16.27, 20.32, -4.06], ["Sc", 16.28, 4.07, -4.06], ["Sc", 16.27, 4.07, -0.01], ["Sc", 0.01, 8.14, -8.12], ["Sc", 16.28, 8.15, -4.06], ["Sc", 16.26, 8.13, 0.01], ["Sc", 0.04, 8.11, 4.05], ["Sc", 0.01, 12.22, -8.13], ["Sc", 16.27, 12.18, -4.06], ["Sc", 0.0, 12.17, 0.02], ["Sc", 0.03, 12.2, 4.06], ["Sc", 16.25, 16.28, -4.08], ["Sc", 0.0, 16.29, 0.04], ["Sc", 4.06, 20.32, -4.06], ["Sc", 4.06, 4.06, -4.06], ["Sc", 4.07, 4.07, -0.01], ["Sc", 4.06, 8.13, -8.12], ["Sc", 4.06, 8.15, -4.04], ["Sc", 4.09, 8.1, -0.01], ["Sc", 4.06, 8.14, 4.05], ["Sc", 4.07, 12.21, -8.13], ["Sc", 4.09, 12.16, -4.04], ["Sc", 4.06, 12.25, -0.02], ["Sc", 4.06, 12.18, 4.06], ["Sc", 4.09, 16.29, -4.05], ["Sc", 4.05, 16.25, -0.01], ["Sc", 8.15, 20.32, -4.06], ["Sc", 8.15, 4.06, -4.06], ["Sc", 8.14, 4.07, -0.01], ["Sc", 8.14, 8.13, -8.12], ["Sc", 8.15, 8.14, -4.05], ["Sc", 8.11, 8.1, -0.01], ["Sc", 8.13, 8.14, 4.05], ["Sc", 8.14, 12.21, -8.13], ["Sc", 8.15, 12.19, -4.05], ["Sc", 8.1, 12.24, 0.0], ["Sc", 8.14, 12.19, 4.05], ["Sc", 8.15, 16.26, -4.05], ["Sc", 8.13, 16.26, 0.01], ["Sc", 12.22, 20.31, -4.06], ["Sc", 12.22, 4.06, -4.07], ["Sc", 12.21, 4.07, -0.01], ["Sc", 12.22, 8.13, -8.12], ["Sc", 12.22, 8.16, -4.05], ["Sc", 12.23, 8.12, 0.01], ["Sc", 12.19, 8.12, 4.04], ["Sc", 12.22, 12.22, -8.12], ["Sc", 12.22, 12.2, -4.05], ["Sc", 12.24, 12.23, 0.02], ["Sc", 12.18, 12.21, 4.04], ["Sc", 12.23, 16.25, -4.05], ["Sc", 12.22, 16.25, 0.0], ["Rh", 2.02, 10.18, 0.01], ["Rh", 16.23, 14.17, -1.98], ["Rh", 2.05, 14.22, -4.12], ["Rh", 10.18, 10.17, 0.0], ["Rh", 14.26, 10.19, -0.02], ["Rh", 14.24, 10.16, 4.11]]}, "run_times": ["relaxations with the learned potential PET-MAD, and not DFT, 4 runs (208 atoms): 36 to 47 s each on 4 vCPUs (AMD EPYC, Intel Xeon).", "PBEsol relaxation, in VASP, 4 runs (208 atoms): 578 to 1,666 s each on 32 vCPUs (AMD EPYC).", "r²SCAN single point with optical matrix elements, in VASP, 6 runs (208 atoms): 1,644 to 2,737 s each on 32 vCPUs (AMD EPYC).", "PBEsol single point with optical matrix elements, in VASP, 6 runs (208 atoms): 1,026 to 2,054 s each on 32 vCPUs (AMD EPYC, Intel Xeon).", "LDA single point with optical matrix elements, in VASP, 6 runs (208 atoms): 1,323 to 2,019 s each on 32 vCPUs (AMD EPYC, Intel Xeon)."]}